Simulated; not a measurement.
{"formula": "TaNbW4Mo2", "space_group": "P-4m2", "property": "optical response and colour of a metal", "method": {"name": "r²SCAN", "program": "dft", "known_error": "In our tests on 21 metals, its reflectance near 633 nm missed the measured one by 4 percentage points in the median, but by 19 to 28 in copper, TiN and AuAl₂, and in an earlier test by 38 in VN."}, "notes": ["The spectrum is that of independent particles, without local fields or spin–orbit coupling. The free electrons' damping isn't calculated, but taken as 0.1 eV. The transitions between bands are smeared by 0.1 eV, and their lifetimes, which would smooth peaks and dips, are left out.", "A reflectance is a flat surface's at normal incidence, and the colour is that of its mirror reflection in daylight. They and ε are means over polarisations. The film is free-standing and has that mean ε, and the sunlight is AM1.5G. The sphere is far smaller than the wavelength, and a value for a range is a mean over photon energy.", "The lowest plasmon is taken as the first energy at which ε₁ rises through zero with an ε₂ under 2, or under 5 if that zero is sharp. The strongest peak of energy loss can lie far higher. Over 8 eV ε₁ often grazes zero, so the plasmon can be many eV wide, and another zero could have counted. Its energy hasn't been tested against measurement."], "values": {"unscreened_plasma_energy_of_free_electrons_eV": 6.84, "polarisation_of_plasmon_and_onset": "none, as they are those of the mean ε", "lowest_plasmon_eV": 10.66, "interband_onset_eV": null, "reflectance_percent": {"450 nm": 53, "550 nm": 53, "633 nm": 58, "650 nm": 60}, "permittivity_at_633_nm": {"ε1": -3.8, "ε2": 21}, "interband_ε2": {"0.5 eV": 44, "0.75 eV": 36, "1 eV": 34, "1.25 eV": 33, "1.5 eV": 32, "2 eV": 20, "3 eV": 23, "5 eV": 24}, "plasmonic_quality_−ε1/ε2_at_633_nm": 0.18, "colour_CIELAB": {"L*": 78, "a*": 2, "b*": 0, "C*": 2}, "sunlight_absorbed_by_an_opaque_piece_percent": 36, "daylight_through_a_10_nm_film_percent": 20, "width_of_hyperbolic_range_eV": 0.0, "absorption_of_a_small_sphere_in_water_um2_per_um3": {"400 to 700 nm": 11, "700 to 1350 nm": 4.0}, "mean_interband_ε2_from_800_to_2500_nm": 35}, "structure": {"cell": {"a": 4.513, "c": 6.378}, "sites": [["Ta", "1a", 0, 0, 0], ["Nb", "1c", 0.5, 0.5, 0.5], ["W", "1b", 0.5, 0.5, 0], ["W", "1d", 0, 0, 0.5], ["W", "2g", 0, 0.5, 0.2504], ["Mo", "2g", 0, 0.5, 0.7497]], "relaxed_in": "r²SCAN", "starting_structure": "a calculated one from the Open Quantum Materials Database"}, "ground_state": {"method": "r²SCAN", "program": "dft", "energy_above_hull_meV_per_atom": 6, "magnetic_order": "none"}, "notes_on_the_results": {"notes": ["The free electrons' plasma energy is 6.84 eV (6.8 across c and 6.9 along c). The mean ε₁ first rises through zero at 2.09 eV, but with an ε₂ of 20 that is too damped to count as a plasmon. The lowest zero that is sharp, or has little loss, is the plasmon at 10.66 eV.", "Up to 8 eV, the mean ε₂ of the transitions between bands has a local peak of 24 at 5.0 eV. It is already over 1 at 0.3 eV, the lowest energy that is looked at, so no onset is given. A clear window, in which it stays under 1 just above the plasmon, is looked for only where the plasmon lies under 5 eV.", "The absorption of a small sphere of it in water has no strong, clear peak between 0.5 and 5 eV. The sphere's plasmon needs ε₁ near −3.5 and a small ε₂."]}, "run_times": {"this_property": ["r²SCAN single point with independent-particle optics (8 atoms, 490 k-points, 245-point k-mesh for the optics, 136 bands, k·p interpolation between the k-points): 99 s on 4 vCPUs (AMD EPYC)."]}}